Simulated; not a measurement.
{"fragment": "CH2CH2OH", "formula": "C2H5O", "covered_by": "(Cp)*, 3 in the cell, or 1.9 a nm²", "abbreviations": {"Cp": "cyclopentadienyl, C5H5"}, "face": "Rh(111)", "about": "Part of a network of reactions for the thermal atomic layer deposition of Rh on itself. The slab was cut from the crystal at rev-vdW-DF2's lattice (a = 3.811 Å), and is 6.6 Å thick, with its lowest 50% of atoms held. In rev-vdW-DF2's tests of this slab with Cl, CO and an adatom, a finer k-mesh than the energies' moved an energy of adsorption by up to 0.01 eV (0.6%), a wider cell (where the site was the same) by 0.04 eV (2.1%), and more held layers by 0.06 eV (3.0%), where the percentages are of those energies' mean size. The clean slab has no moment in rev-vdW-DF2, but r²SCAN+rVV10 has a magnetic state that is 3 meV an atom lower, which isn't used.", "method": "Plane-wave PAW DFT in our DFT code. rev-vdW-DF2 made the structures and vibrations, from starts that learned potentials proposed, and r²SCAN+rVV10, optB88-vdW and RPBE are single points on those structures. optB88-vdW is close kin to rev-vdW-DF2, so their agreement shows little. RPBE has no dispersion, so it binds large fragments too weakly, to the slab and to each other. A star marks what is adsorbed. Energies are electronic, with no zero-point energy unless they say so. PET-MAD ran with D3 dispersion. The slab is Rh100, with its lowest 50 atoms held, in a cell of 1.57 nm² by 22.5 Å, with a dipole correction. Its k-mesh is 2×2 shifted for structures and 3×3 for energies, which are extrapolated from a Gaussian smearing of 0.2 eV. Each energy had a search for lower electronic states. rev-vdW-DF2's also tested for a magnet, and the other methods have spin only where it found one. In a bond or a structure the slab's atoms are marked (s) and the layer's (l), and z is from the slab's highest atom under the layer alone. Atoms count as bonded within 1.22 times the sum of their covalent radii plus 0.1 Å, and hollows of different stacking aren't told apart. Wavenumbers are with the slab held still, so by the reduced mass the stretch of a bond to one of its atoms is too low, by up to about half where that atom is much the lighter. The layer is held still too, so the stretch of a heavy atom's bond to one of its light atoms can be several times too low. The layer's copies are spectators, and whatever the equation names is added to them. Every structure has that same count, which stay whole on the slab but are arranged anew, and its energy is taken against the layer alone, as its own search arranged it, which needn't be the lowest way. What is added can squeeze the spectators into the rest of a small cell, which can cost more than on a wide face at this coverage. Only a metal atom that is added, bare or in a complex, may bond to spectators, and not if one of its ligands is their like. Any other bond to one counts as another species, and so as another step. Whether such a layer would form, or last at a process's temperature, isn't tested here.", "the_layer_alone_in_rev-vdW-DF2": {"copies_by_their_bonds": {"C to 1 Rh (×5)": 3}}, "known_errors": ["Against 9 binding energies of H, O and small molecules on Ru, Rh and Ir, derived from measurements, the mean absolute error was 0.33 eV (29% of the mean size) in rev-vdW-DF2, 0.49 (43%) in r²SCAN+rVV10, 0.33 (29%) in optB88-vdW and 0.29 (25%) in RPBE. In rev-vdW-DF2, all of them were too strong. RPBE's error is mostly that of NH₃ and two alkanes, which it binds too weakly or not at all. In rev-vdW-DF2, 7 differences between them of over 0.2 eV (0.61 on average) were 25% off, and 100% had the right sign. So rev-vdW-DF2 missed our pass mark (0.2 eV and 25%, with differences under 50% off and 85% right in sign). Trends between faces are barely tested. No measured case had a halogen, a precursor or a large ligand, or was on Mo or a compound.", "That check is of clean faces. Among spectators only two values were checked, water's binding among O on Ru and CO's barrier to burning among O on Rh (with 0.44 of a layer, against the measured 0.5), and the mean absolute error was 0.18 eV (20% of the mean size) in rev-vdW-DF2, 0.33 (37%) in r²SCAN+rVV10, 0.18 (21%) in optB88-vdW and 0.27 (30%) in RPBE. These are too few for a pass.", "A lower arrangement may exist. A fragment that is no step's reactant has seldom had such a start.", "Of 161 random states and tops on covered faces, a search twice as long from another seed found one lower by over 0.1 eV for 29 (18%), by 1.12 eV at most, and only a higher one for 25. It found one for 1 of the 2 that had none.", "In 14 random cases with no spin in the narrower cells, VASP's r²SCAN+rVV10 gave the saddles' heights over their two ends within 0.008 eV of this program's on average (1.0% of their mean size), and 0.04 eV at worst."], "search": "The learned potential PET-MAD relaxed 73 starts, and then 32 changes to the lowest. Some were set aside, as it broke up (4 starts); it bonded to a spectator (4 starts); a spectator broke up (3 starts). Another learned potential relaxed the lowest again. DFT relaxed 4 of the proposed structures.", "reaction": "2 CH4(g) + H2O(g) → CH2CH2OH* + 2.5 H2(g)", "its_energy_eV": {"covered": {"rev-vdW-DF2": 1.54, "r²SCAN+rVV10": 1.54, "optB88-vdW": 1.45, "RPBE": 2.93, "range": "1.48 eV, 79% of their mean size (0.09 eV without RPBE)", "signs": "agree"}, "clean": {"rev-vdW-DF2": 1.39, "r²SCAN+rVV10": 1.38, "optB88-vdW": 1.34, "RPBE": 2.63}}, "rise_from_the_clean_face_eV": {"rev-vdW-DF2": 0.14, "r²SCAN+rVV10": 0.16, "optB88-vdW": 0.11, "RPBE": 0.3, "range": "0.19 eV, 107% of their mean size (0.05 eV without RPBE)", "signs": "agree"}, "in_rev-vdW-DF2": {"bonded": "C to 1 Rh; O to 1 Rh", "bonded_on_the_clean_face": "C to 1 Rh; O to 1 Rh", "bonds_to_the_slab_Å": {"C1–Rh(s)": [2.09], "O7–Rh(s)": [2.29]}, "own_bonds_Å": {"C1–H2": 1.1, "C1–H3": 1.1, "C1–C4": 1.51, "C4–H5": 1.11, "C4–H6": 1.1, "C4–O7": 1.46, "O7–H8": 0.98}, "bader_charge_e": -0.17, "bader_charges_e": {"C1": -0.12, "H2": -0.0, "H3": -0.01, "C4": 0.43, "H5": 0.0, "H6": 0.01, "O7": -1.03, "H8": 0.54}, "work_function_eV": {"the_layer_alone": 4.02, "with_it": 3.86}, "wavenumbers_cm-1": "77 109 119 206 241 391 464 525 647 837 889 1001 1041 1065 1205 1272 1336 1381 1418 2865 2897 2919 2947 3456", "to_the_nearest_spectators_Å": ["O7–H(l) 2.52", "H2–H(l) 2.95", "H6–H(l) 3.08"], "structure_Å": "C1 0.00 0.00 2.06; H2 0.16 -1.04 2.38; H3 -1.00 0.31 2.41; C4 1.07 0.88 2.66; H5 0.97 0.94 3.76; H6 2.08 0.50 2.42; O7 1.06 2.24 2.15; H8 0.13 2.55 2.13; Rh(s) -0.05 0.00 -0.04; Rh(s) 1.30 2.34 -0.13; H(l) 3.29 3.42 2.36; H(l) 1.84 -3.47 2.37; H(l) 5.08 -0.21 2.52"}, "notes": ["Some of the clean face's values are from a cell of another width."], "run_times": ["a search for a fragment's layers with the learned potential PET-MAD (160 atoms): 1,438 s on 16 vCPUs (AMD EPYC).", "anneals by molecular dynamics, and relaxations with a learned potential, and not DFT (130 atoms): 100 s on one shared H100.", "relaxations with a learned potential, and not DFT, 2 runs (130 to 138 atoms): 1 s each on one shared H100.", "rev-vdW-DF2 relaxation of a slab in our DFT code, 8 runs (130 to 138 atoms): 118 to 435 s each on 16 vCPUs (AMD EPYC, Intel Xeon).", "rev-vdW-DF2 single point on a slab in our DFT code, with a search for lower electronic states, 4 runs (130 to 138 atoms): 82 to 2,638 s each on 16 vCPUs (AMD EPYC, Intel Xeon).", "a search for a fragment's poses with the learned potential PET-MAD (108 atoms): 574 s on 16 vCPUs (Intel Xeon).", "a search for a fragment's poses among spectators with the learned potential PET-MAD (138 atoms): 796 s on 16 vCPUs (Intel Xeon).", "r²SCAN+rVV10 single point on a slab in our DFT code, with a search for lower electronic states, 2 runs (130 to 138 atoms): 442 to 544 s each on 16 vCPUs (AMD EPYC, Intel Xeon).", "optB88-vdW single point on a slab in our DFT code, with a search for lower electronic states, 2 runs (130 to 138 atoms): 127 to 140 s each on 16 vCPUs (AMD EPYC).", "RPBE single point on a slab in our DFT code, with a search for lower electronic states, 2 runs (130 to 138 atoms): 101 to 123 s each on 16 vCPUs (AMD EPYC, Intel Xeon).", "rev-vdW-DF2 force constants of an adsorbate by finite differences in our DFT code, 2 runs (138 atoms): 711 to 1,135 s each on 16 vCPUs (AMD EPYC, Intel Xeon)."]}